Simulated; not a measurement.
{"defect": "a vacancy of O", "passivant": "F", "place": "0.7 Å into the amorphous SiO₂ from interface 2, the C face, (000-1), of 4H-SiC under SiO₂", "stack": "SiO₂ on the polar faces of 4H-SiC", "series": ["the passivants of one O vacancy (at O256, a vacancy of O) in a stack of SiO₂ on the polar faces of 4H-SiC, by the passivant"], "model": "The clean cell has 282 atoms and is 11.1 × 11.1 Å in the plane. It repeats 15 Å of 4H-SiC and 11 Å of amorphous SiO₂, with no vacuum. In the plane the 4H-SiC has r²SCAN's lattice constant (a = 3.078 Å). The film is one small, fully bonded network of about 2.2 g/cm³, which stands in for the glass. Interface 1 has 11 Si–O bonds to the film, with one C adatom on three Si. Interface 2 has eight C–Si and three C–O bonds to the film. The cell is one of 48 networks that were annealed by switching bonds under a model of springs, with eight H atoms on chosen sorts of site. The learned potential PET-MAD relaxed the lowest, and r²SCAN chose among eight for a low energy, a clean gap, a small field in the channel and a usual density. The cell was aged until 47 anneals and pushes with PET-MAD proposed nothing that r²SCAN put 0.01 eV lower. r²SCAN then relaxed its atoms and its period. A real interface has many local structures, and this is only one.", "method": "Plane-wave PAW DFT in our DFT code, with waves that fade out about a cutoff of 510 eV and end at 561, the one k-point (¼, ¼, ¼) and 0.01 eV of Gaussian smearing. The meta-GGA r²SCAN and the screened hybrid HSE06 each relaxed all the atoms, at a fixed lattice. The learned potential PET-MAD, which knows no charge, relaxed 48 starts of the bare defect and 46 with the passivant, and proposed their forms. Rough neutral single points, and then the relaxed states' orbitals, suggested which charges could be stable with the Fermi level between about -1.6 and 4.7 eV on HSE06's scale below. No charge past ±4 was tried, nor past ±2 in a cell that differs from the clean one only by an O atom or an added H. r²SCAN relaxed the likeliest forms, and any that were built by rule, with the charge +2, +1, 0, −1 or −2 when bare and +1, 0 or −1 with the passivant. In each charge that the bare defect or the passivated one held, it also relaxed any new form among the lowest two that another learned potential found from those forms and 32 or more distortions. For the bare and the passivated defect that search had two rounds, whose starts and forms are counted together, repeats included. The second had more and other distortions, and handed up to twice as many forms to r²SCAN. HSE06 relaxed the lowest of them, and further starts. Each charge's lowest state was then solved again with a free spin and a search for lower electronic states. A charge counts only if it stays at the defect, and its periodic images are removed by this study's own solution of Komsa and Pasquarello's model for layered dielectrics. The single points are only of the charges that HSE06 holds. So small a cell can't show a shallow level. A layer's band edges are calculated apart, in the same functional on a k-mesh, and lined up by the potential at its inner atoms. They are the bulk material's, and lack a thin layer's confinement, though a monolayer's are those of the lone sheet. A crystal's have r²SCAN's shift from spin–orbit coupling, which nothing else has, and a glass's lie in the tails of its bands. No energy has vibrations or temperature.", "known_errors": "Against 10 measured activation energies of H₂'s reaction with dangling bonds and of the H's loss, with zero-point terms, HSE06 was 0.35 eV off on average (16% of their size). That missed our marks, but beat predicting no change between like cases. The others' mean misses were: HISS 0.36 eV (17%), r²SCAN 0.39 eV (18%). At the Si and Ge of a channel, its barriers counted from H₂ in the gas were on average 0.33 eV too low (21%), and its energies to free an H atom 0.48 eV too high (18%). Some of the measured barriers count from H₂ dissolved in the oxide, which could move that first error by 0.1 eV (6%) either way. Those are all in Si, SiGe, SiC or SiO₂, and no other material's, passivant's or step's energy was checked. r²SCAN's anharmonic X–H stretches were on average 2.6% from 12 measured ones, some of them on free surfaces. That failed our check, as it did no better between like cases than predicting no change. Against 10 measured levels of dangling bonds at Si and SiC under SiO₂, HSE06 was 0.58 eV off on average (28% of the gap). That failed our check, as it did no better between like cases than predicting no change. On Si its +1/0 levels were on average 0.31 eV too low (28%), and its 0/−1 levels 0.13 eV too high (12%). On SiC those of a C adatom over a second-layer C, which may not be the measured centre, were 2.01 eV too high (62%). On the hollow site, which was tried afterwards, its +1/0 level was 0.43 eV too low (13%), and its 0/−1 level 0.92 eV too high (28%). Against 46 measured levels of main-group defects in bulk crystals, placed in the middle of such stacks' channels, HSE06 gave a value for 43, and was 0.13 eV off on average (7% of the gap). That missed our marks, but beat predicting no change between like cases. Against 24 measured levels of transition metals placed likewise, HSE06 was 0.18 eV off on average (13% of the gap). That passed our check. Against 9 measured levels in insulators, which are less surely assigned, HSE06 gave a value for 7, and was 0.54 eV off on average (8% of the insulator's calculated gap), mostly too low. That missed our marks, but beat predicting no change between like cases. Against 36 measured valence offsets at insulators, HSE06 was 0.73 eV off on average (36% of their size), mostly too low. That missed our marks, but beat predicting no change between like cases. HSE06's isotropic hyperfine couplings were a median of 22% from 9 measured ones. That missed our marks, but beat predicting no change between like cases. This stack's HSE06 barrier for holes from 4H-SiC into amorphous SiO₂, at its (0001) face, is 0.64 eV (23%) under the median of 4 laboratories' measurements, which span 1.1 eV. This stack's HSE06 barrier for electrons from the valence edge of 4H-SiC into amorphous SiO₂, at its (0001) face, is 0.72 eV (12%) under one laboratory's measurement. A 4×4 k-mesh moved r²SCAN's formation energies of seven defects by up to 0.03 eV (about 1%) in a stack on Si that is 12 Å wide, and a Si vacancy's by 0.18 eV (about 5%) in one of 11 Å. The search for forms had one round unless the method says two, and it can miss a lower one, above all in a glass. After one round, a harder search put some charge over 0.1 eV lower in r²SCAN in 18 of 70 random defects, by 0.55 eV on average (19% of those formation energies) and up to 1.3. After two, a third round did so in 8 of 50 others, by 0.47 eV on average (23% of those formation energies) and up to 1.0. A state with fewer than two unpaired electrons had our DFT code's light search for lower electronic states, and its standard one lowered none of 180 such states. In 139 defects, VASP's r²SCAN levels on the same structures differed by 0.02 eV on average (0.8% of the first layer's HSE06 gap). In 73 cases drawn at random, a wider search from another seed found a passivated form over 0.1 eV lower in r²SCAN for 21, by up to 3.44 eV (74% of its binding energy). In 69 cases, VASP's r²SCAN binding energy on the same structures differed by 0.03 eV on average (0.5%).", "notes": ["The lone interstitial: In HSE06's charge +1 it brings the new bonds Si87–F283 and C102–F283. In HSE06's charge −1 it brings the new bonds Si113–F283, Si116–F283 and Si117–F283.", "At a level outside the gap of 4H-SiC, one of the two charges would in time give its carrier to those bands. It stays at the defect here, since this thin cell's gap is wider or its own atoms hold it.", "Bare: In HSE06's charge −2 one of the stack's own H atoms has left its bond (C2–H187), which makes another defect. Its energy and levels include that reaction.", "Bare: The defect may have further levels in its own layer's wider gap, since a charge whose orbital lies in the bands of 4H-SiC can't be kept on it here.", "With the passivant: The defect may have further levels in its own layer's wider gap, since a charge whose orbital lies in the bands of 4H-SiC can't be kept on it here.", "With the passivant: In charge 0 it lies 1.9 Å into the amorphous SiO₂ from interface 2, the C face, (000-1), of 4H-SiC under SiO₂.", "With the passivant: In charge −1 it lies 1.9 Å into the amorphous SiO₂ from interface 2, the C face, (000-1), of 4H-SiC under SiO₂.", "The interstitial F that some binding energies count from isn't at the named place in every charge. In HSE06 its charge −1 lies 5.1 Å into the 4H-SiC."], "conventions": "Edges, levels and orbitals count from each functional's own valence edge of 4H-SiC, where that layer comes nearest to the bare defect, though a lone interstitial inside that layer counts from the edge at its own place. A built-in field makes that edge vary with depth, which moves any energy that changes the charge. A binding energy is what it takes to remove the passivant, and a reaction energy is negative where passivation gives energy off. An energy at an edge or at mid-gap has the Fermi level there in 4H-SiC, and each defect in its lowest held charge. Atoms keep their numbers in the clean stack, added ones follow those, and z runs across the layers. Each near atom is at its periodic image nearest the defect, so a bond may cross the cell's edge. An IAO charge is an atom's charge in our DFT code's intrinsic atomic orbitals.", "band_edges_eV": {"HSE06": {"4H-SiC": {"valence": 0.0, "conduction": 3.13}, "amorphous SiO₂": {"valence": -2.32, "conduction": 5.15}}, "HISS": {"4H-SiC": {"valence": 0.0, "conduction": 3.67}, "amorphous SiO₂": {"valence": -2.64, "conduction": 5.91}}, "TASK": {"4H-SiC": {"valence": 0.0, "conduction": 2.96}, "amorphous SiO₂": {"valence": -2.08, "conduction": 6.42}}, "r²SCAN": {"4H-SiC": {"valence": 0.0, "conduction": 2.6}, "amorphous SiO₂": {"valence": -1.89, "conduction": 4.48}}, "G₀W₀ from HSE06, in the bulk crystal, on HSE06's scale, with no like correction to the defect's levels": {"known_error": "G₀W₀'s edges aren't shown to be better than the hybrids'. It has no vertex terms or vibrations, its gap of Si is 1.41 eV, or 26% over the 1.12 measured at room temperature, and a start from r²SCAN made seven crystals' gaps 6 to 15% narrower.", "4H-SiC": {"valence": -0.68, "conduction": 3.01}}}, "binding_energy_eV": {"against a free F atom": {"with both in charge +1": {"HSE06": 5.06, "HISS": 5.05, "r²SCAN": 5.38}, "with both in charge 0": {"HSE06": 4.58, "HISS": 4.87, "r²SCAN": 4.94}, "with both in charge −1": {"HSE06": 6.76, "HISS": 7.08, "r²SCAN": 6.93}, "at the valence edge": {"HSE06": 4.58, "HISS": 4.87, "r²SCAN": 4.94}, "at mid-gap": {"HSE06": 4.58, "HISS": 4.87, "r²SCAN": 4.94}, "at the conduction edge": {"HSE06": 5.92, "HISS": 6.33, "r²SCAN": 6.15}}, "against interstitial F, as found at one place 7.3 Å into the 4H-SiC": {"at the valence edge, where HSE06 gives that the charge +1": {"HSE06": 4.36, "r²SCAN": 4.89}, "at mid-gap, where HSE06 gives that the charge −1": {"HSE06": 4.99, "r²SCAN": 4.97}, "at the conduction edge, where HSE06 gives that the charge −1": {"HSE06": 4.75, "r²SCAN": 4.87}}}, "reaction_energy_at_mid-gap_eV": {"exchanging atoms with F₂ molecules": {"HSE06": -3.81, "HISS": -4.22, "r²SCAN": -4.08}, "from HF, giving off 1/2 H₂": {"HSE06": -0.9, "HISS": -1.18, "r²SCAN": -1.27}}, "effect on the gap of 4H-SiC": {"bare, it is neutral across the gap; with the passivant, it has a deep level in the gap": ["HSE06", "HISS", "TASK", "r²SCAN"]}, "lowest_held_charges_as_the_Fermi_level_rises_through_that_gap": {"bare": {"HSE06": ["0"], "HISS": ["0"], "TASK": ["0"], "r²SCAN": ["0"]}, "passivated": {"HSE06": ["0", "−1"], "HISS": ["0", "−1"], "TASK": ["0", "−1"], "r²SCAN": ["0", "−1"]}}, "charge_transition_levels_eV": {"bare": {"+1/0": {"HSE06": -0.66, "HISS": -0.26, "TASK": -0.74, "r²SCAN": -0.93}, "0/−1, which are never the lowest together in HSE06": {"HSE06": 3.97, "HISS": 4.42, "TASK": 3.55, "r²SCAN": 3.38}, "0/−2": {"HSE06": 3.61, "HISS": 4.0, "TASK": 3.09, "r²SCAN": 3.09}, "−1/−2, which are never the lowest together in HSE06": {"HSE06": 3.26, "HISS": 3.58, "TASK": 2.63, "r²SCAN": 2.79}}, "passivated": {"+1/0": {"HSE06": -0.18, "HISS": -0.08, "TASK": -0.79, "r²SCAN": -0.48}, "0/−1": {"HSE06": 1.8, "HISS": 2.22, "TASK": 1.38, "r²SCAN": 1.39}}}, "agreement_of_the_functionals": {"spread_of_the_binding_energy_at_mid-gap": "0.36 eV, or 8% of HSE06's binding energy", "all_give_the_reaction_with_the_elements_one_sign": true}, "bare_at_mid-gap_in_HSE06": [{"charge": "0", "net_spin_moment_mu_B": 0, "atoms": [{"atom": "C3", "bonds_angstrom": {"Si17": 1.899, "Si18": 1.903, "Si20": 1.98, "Si214": 2.029}, "bond_angles_degrees": [93.6, 102.2, 104.2, 104.6, 107.6, 140.9], "iao_charge": -1.04, "iao_charge_in_the_clean_stack": -0.56}, {"atom": "Si214", "bonds_angstrom": {"O261": 1.603, "O271": 1.64, "O242": 1.66, "C3": 2.029}, "bond_angles_degrees": [101.3, 102.5, 103.0, 105.5, 119.4, 122.0], "iao_charge": 1.62, "iao_charge_in_the_clean_stack": 1.79}], "distances_across_the_defect_angstrom": {"C3–Si214": 2.03}, "new_bonds_angstrom": {"C3–Si214": 2.03}, "largest_move_of_a_host_atom_angstrom": {"within 5 Å": 0.52, "beyond": 0.2}, "included_correction_for_periodic_images_eV": 0.0}], "passivated_in_HSE06": [{"charge": "+1", "net_spin_moment_mu_B": 0, "atoms": [{"atom": "F283", "bonds_angstrom": {"Si214": 1.628}, "iao_charge": -0.5}, {"atom": "C3", "bonds_angstrom": {"Si20": 1.87, "Si17": 1.882, "Si18": 1.885}, "bond_angles_degrees": [116.9, 117.1, 120.4], "iao_charge": -0.52, "iao_charge_in_the_clean_stack": -0.56}, {"atom": "Si214", "bonds_angstrom": {"O261": 1.593, "O271": 1.609, "O242": 1.625, "F283": 1.628}, "bond_angles_degrees": [102.4, 105.6, 106.4, 107.9, 110.3, 123.2], "iao_charge": 1.86, "iao_charge_in_the_clean_stack": 1.79}], "distances_across_the_defect_angstrom": {"C3–Si214": 3.37}, "new_bonds_angstrom": {"Si214–F283": 1.63}, "largest_move_of_a_host_atom_angstrom": {"within 5 Å": 0.38, "beyond": 0.07}, "localised_orbitals": [{"eV": 0.9, "spin": "both", "filling": 0.0, "share_on_the_near_atoms": 0.73, "largest_shares": {"C3": 0.55}}], "included_correction_for_periodic_images_eV": 0.11}, {"charge": "0", "net_spin_moment_mu_B": 1, "atoms": [{"atom": "F283", "bonds_angstrom": {"Si214": 1.566}, "iao_charge": -0.53}, {"atom": "C3", "bonds_angstrom": {"Si18": 1.843, "Si20": 1.846, "Si17": 1.848}, "bond_angles_degrees": [114.4, 114.5, 116.9], "iao_charge": -0.82, "iao_charge_in_the_clean_stack": -0.56}, {"atom": "Si214", "bonds_angstrom": {"F283": 1.566, "O271": 1.602, "O261": 1.604, "O242": 1.625}, "bond_angles_degrees": [104.0, 106.4, 106.8, 110.6, 110.8, 118.0], "iao_charge": 1.88, "iao_charge_in_the_clean_stack": 1.79}], "distances_across_the_defect_angstrom": {"C3–Si214": 3.97}, "new_bonds_angstrom": {"Si214–F283": 1.57}, "largest_move_of_a_host_atom_angstrom": {"within 5 Å": 1.08, "beyond": 0.11}, "hirshfeld_spins": {"C3": 0.61}, "hyperfine_couplings_MHz": [{"atom": "C3", "isotope": "C-13", "isotropic": 98.6, "principal_values": [33.6, 33.6, 228.6]}, {"atom": "Si20", "isotope": "Si-29", "isotropic": 34.8, "principal_values": [33.7, 33.9, 36.8]}, {"atom": "Si17", "isotope": "Si-29", "isotropic": 31.5, "principal_values": [30.1, 30.8, 33.5]}, {"atom": "C35", "isotope": "C-13", "isotropic": 23.9, "principal_values": [19.2, 19.4, 33.2]}], "localised_orbitals": [{"eV": 2.29, "spin": "down", "filling": 0.0, "share_on_the_near_atoms": 0.75, "largest_shares": {"C3": 0.57}}], "included_correction_for_periodic_images_eV": 0.0, "near_atoms_angstrom": {"Si214": [-0.62, -0.02, -0.14], "O261": [0.76, 0.61, -0.63], "O271": [-0.98, 0.67, 1.26], "O242": [-0.73, -1.64, -0.02], "F283": [-1.69, 0.35, -1.22], "Si208": [1.96, 1.53, -1.21], "C14": [-0.96, 0.67, 2.69], "O260": [2.21, -1.88, -1.57], "O273": [2.93, 1.85, 0.05], "C3": [2.02, -0.04, 2.82], "C13": [-0.12, -2.32, 2.69], "O262": [-2.69, 2.32, 0.25], "Si18": [0.75, 1.21, 3.3], "Si17": [1.58, -1.78, 3.25], "O249": [-4.26, 0.02, 0.27], "O275": [4.28, -0.56, -0.51], "H187": [2.82, -3.02, 1.58], "O276": [-2.09, -0.82, -3.94], "Si20": [3.76, 0.49, 3.14]}}, {"charge": "−1", "net_spin_moment_mu_B": 0, "atoms": [{"atom": "F283", "bonds_angstrom": {"Si214": 1.571}, "iao_charge": -0.54}, {"atom": "C3", "bonds_angstrom": {"Si18": 1.792, "Si17": 1.794, "Si20": 1.795}, "bond_angles_degrees": [110.7, 111.0, 113.1], "iao_charge": -1.19, "iao_charge_in_the_clean_stack": -0.56}, {"atom": "Si214", "bonds_angstrom": {"F283": 1.571, "O271": 1.598, "O261": 1.604, "O242": 1.626}, "bond_angles_degrees": [103.1, 104.9, 109.3, 109.3, 111.1, 118.5], "iao_charge": 1.88, "iao_charge_in_the_clean_stack": 1.79}], "distances_across_the_defect_angstrom": {"C3–Si214": 3.82}, "new_bonds_angstrom": {"Si214–F283": 1.57}, "largest_move_of_a_host_atom_angstrom": {"within 5 Å": 1.05, "beyond": 0.09}, "localised_orbitals": [{"eV": 1.5, "spin": "both", "filling": 1.0, "share_on_the_near_atoms": 0.73, "largest_shares": {"C3": 0.56}}], "included_correction_for_periodic_images_eV": 0.06}], "higher_forms_with_the_passivant": {"charge +1": {"r²SCAN": [{"eV_higher": 1.72, "net_spin_moment_mu_B": 0, "new_bonds_angstrom": {"C14–Si214": 1.94, "Si28–O271": 1.65, "Si214–F283": 1.57}, "broken_bonds_angstrom": {"C14–Si28": 2.84, "Si214–O271": 2.6}}]}, "charge 0": {"r²SCAN": [{"eV_higher": 0.46, "net_spin_moment_mu_B": 1, "new_bonds_angstrom": {"Si214–F283": 1.6}}, {"eV_higher": 0.65, "net_spin_moment_mu_B": 1, "new_bonds_angstrom": {"C3–Si214": 1.91, "Si201–F283": 1.58}, "broken_bonds_angstrom": {"Si201–O258": 2.61}}, {"eV_higher": 2.1, "net_spin_moment_mu_B": 1, "new_bonds_angstrom": {"C14–Si214": 1.93, "Si28–O271": 1.62, "Si214–F283": 1.57}, "broken_bonds_angstrom": {"C14–Si28": 2.82, "Si214–O271": 2.58}}, {"eV_higher": 2.96, "net_spin_moment_mu_B": 1, "new_bonds_angstrom": {"C3–F283": 1.45}}, {"eV_higher": 3.55, "net_spin_moment_mu_B": 1, "new_bonds_angstrom": {"C3–F283": 1.47}}]}, "charge −1": {"r²SCAN": [{"eV_higher": 0.9, "net_spin_moment_mu_B": 0, "new_bonds_angstrom": {"Si214–F283": 1.59}}, {"eV_higher": 2.17, "net_spin_moment_mu_B": 0, "new_bonds_angstrom": {"C14–Si214": 1.92, "Si28–O271": 1.61, "Si214–F283": 1.58}, "broken_bonds_angstrom": {"C14–Si28": 2.81, "Si214–O271": 2.57}}, {"eV_higher": 4.87, "net_spin_moment_mu_B": 0, "new_bonds_angstrom": {"C3–F283": 1.49, "Si18–Si214": 2.52}}]}}, "run_times": ["r²SCAN relaxation in our DFT code, 41 runs (281 to 283 atoms): 48 to 423 s each on 16 vCPUs (AMD EPYC, AMD EPYC 9755, Intel Xeon).", "search of the defect's forms with the learned potential PET-MAD, 6 runs (281 to 283 atoms): 303 to 507 s each on 16 vCPUs (AMD EPYC, Intel Xeon).", "r²SCAN single point with a search for lower states in our DFT code, 10 runs (281 to 283 atoms): 100 to 412 s each on 16 vCPUs (AMD EPYC, AMD EPYC 9755, Intel Xeon, Intel Xeon 6975P-C).", "r²SCAN rough single points on the proposed forms in our DFT code, 14 runs (281 to 283 atoms): 27 to 239 s each on 16 vCPUs (AMD EPYC, AMD EPYC 9755, Intel Xeon, Intel Xeon 6975P-C).", "relaxations with a learned potential, and not DFT, 21 runs (281 to 283 atoms): 4 to 15 s each on one shared H100.", "HSE06 relaxation in our DFT code, 4 runs (282 to 283 atoms): 221 to 1,513 s each on 16 vCPUs (AMD EPYC, Intel Xeon 6975P-C, Intel Xeon Platinum 8488C).", "HSE06 single point with a search for lower states in our DFT code, 6 runs (281 to 282 atoms): 29 to 62 s each on one H200.", "HSE06 relaxation in our DFT code, 5 runs (281 atoms): 13 to 28 s each on one H200.", "HISS single point with a search for lower states in our DFT code, 5 runs (281 to 282 atoms): 44 to 56 s each on one H200.", "TASK single point with a search for lower states in our DFT code, 5 runs (281 to 282 atoms): 84 to 288 s each on 16 vCPUs (AMD EPYC, Intel Xeon).", "r²SCAN relaxation in our DFT code, 19 runs (282 atoms): 10 to 21 s each on one H100.", "r²SCAN single point with a search for lower states in our DFT code, 5 runs (282 atoms): 11 to 22 s each on one H100.", "HSE06 relaxation in our DFT code, 3 runs (282 atoms): 15 to 25 s each on one H100.", "HSE06 single point with a search for lower states in our DFT code, 3 runs (282 atoms): 32 to 34 s each on one H100.", "HISS single point with a search for lower states in our DFT code, 3 runs (282 atoms): 45 to 49 s each on one H100.", "TASK single point with a search for lower states in our DFT code, 3 runs (282 atoms): 11 to 15 s each on one H100.", "HSE06 single point with a search for lower states in our DFT code, 3 runs (283 atoms): 479 to 1,158 s each on 32 vCPUs (AMD EPYC, AMD EPYC 9755)."]}